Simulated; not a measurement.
{"formula": "AgCr2Te4", "space_group": "Fd-3m", "property": "optical response and colour of a metal", "method": {"name": "r²SCAN+rVV10", "program": "dft", "known_error": "In our tests on 21 metals, its reflectance near 633 nm missed the measured one by 4 percentage points in the median, but by 19 to 28 in copper, TiN and AuAl₂, and in an earlier test by 38 in VN."}, "notes": ["The spectrum is that of independent particles, without local fields or spin–orbit coupling. The free electrons' damping isn't calculated, but taken as 0.1 eV. The transitions between bands are smeared by 0.1 eV, and their lifetimes, which would smooth peaks and dips, are left out.", "A reflectance is a flat surface's at normal incidence, and the colour is that of its mirror reflection in daylight. They and ε are means over polarisations. The film is free-standing and has that mean ε, and the sunlight is AM1.5G. The sphere is far smaller than the wavelength, and a value for a range is a mean over photon energy.", "These are the figures of the magnetic order that is given, and can change much with that order. The plasma energy and colour can be far off if the moments are false.", "The lowest plasmon is taken as the first energy at which ε₁ rises through zero with an ε₂ under 2, or under 5 if that zero is sharp. The strongest peak of energy loss can lie far higher. Over 8 eV ε₁ often grazes zero, so the plasmon can be many eV wide, and another zero could have counted. Its energy hasn't been tested against measurement.", "The remaining notes are on the crystal's structure and ground state.", "r²SCAN+rVV10 can give a metal moments that are too large, or that the real one lacks, and can choose the wrong order."], "structure": {"origin_choice": 2, "cell": {"a": 11.422}, "sites": [["Ag", "8a", 0.125, 0.125, 0.125], ["Cr", "16d", 0.5, 0.5, 0.5], ["Te", "32e", 0.2618, 0.2618, 0.2618]], "relaxed_in": "r²SCAN+rVV10", "starting_structure": "a measured one from the Crystallography Open Database"}, "values": {"unscreened_plasma_energy_of_free_electrons_eV": 2.68, "lowest_plasmon_eV": 16.66, "interband_onset_eV": null, "reflectance_percent": {"450 nm": 35, "550 nm": 33, "633 nm": 32, "650 nm": 32}, "permittivity_at_633_nm": {"ε1": 6.8, "ε2": 7.9}, "interband_ε2": {"0.5 eV": 19, "0.75 eV": 14, "1 eV": 20, "1.25 eV": 6.4, "1.5 eV": 6.1, "2 eV": 7.8, "3 eV": 10, "5 eV": 6.3}, "colour_CIELAB": {"L*": 64, "a*": -1, "b*": -3, "C*": 3}, "sunlight_absorbed_by_an_opaque_piece_percent": 63, "daylight_through_a_10_nm_film_percent": 44, "absorption_of_a_small_sphere_in_water_um2_per_um3": {"400 to 700 nm": 13, "700 to 1350 nm": 9.0}, "mean_interband_ε2_from_800_to_2500_nm": 12}, "ground_state": {"method": "r²SCAN+rVV10", "program": "dft", "energy_above_hull_meV_per_atom": 0, "magnetic_order": "ferromagnetic"}, "notes_on_the_results": {"notes": ["The mean ε₁ first rises through zero at 0.68 eV, but with an ε₂ of 16 that is too damped to count as a plasmon. The lowest zero that is sharp, or has little loss, is the plasmon at 16.66 eV.", "Up to 8 eV, the mean ε₂ of the transitions between bands has local peaks of 19 at 0.5 eV, 19 at 0.9 eV and 11 at 3.2 eV. It is already over 1 at 0.3 eV, the lowest energy that is looked at, so no onset is given. A clear window, in which it stays under 1 just above the plasmon, is looked for only where the plasmon lies under 5 eV.", "Between 0.5 and 5 eV, a small sphere of it in water absorbs with its most prominent peak at 1.20 eV, where its cross-section for each volume is 15 μm² per μm³ and ε is −1.1 + 7.7i. By 5 eV that cross-section has risen further, to 56. The sphere's plasmon needs ε₁ near −3.5 and a small ε₂.", "The remaining notes are on the crystal's structure and ground state.", "Spin–orbit coupling takes the ground state's density of states at the Fermi level from 0.37 to 0.29 per eV per atom."]}, "run_times": {"this_property": ["r²SCAN+rVV10 single point with independent-particle optics (14 atoms, 6×6×6 k-mesh, 122 empty bands, spin-polarised): 13 min on 16 vCPUs (AMD EPYC)."]}}